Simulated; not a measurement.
{"material": "amorphous La₀.₇Si₀.₃O₁.₆₅ on Si", "family": "amorphous insulators on silicon, germanium and other cubic channels", "design": {"channel": "Si", "host": "La", "guest": "Si", "share": 0.3, "nitrogen": 0}, "what": "one cell of amorphous La₀.₇Si₀.₃O₁.₆₅", "formula": "La26O61Si11", "method": "Quenched from the melt with the learned potential PET-MAD, which also gave the vibrations, and relaxed with its cell in r²SCAN (our DFT code). The gap with vibrations is from one snapshot, so its difference from the gap at rest is noisy. A gap is at Γ. It passes over one filled level for every 20 anions, and up to as many empty ones that are spread over fewer than ten atoms. The optical permittivity is from r²SCAN in VASP.", "check_against_measurements": {"summary": "This method failed its check, against internal photoemission from one group on 12 channels and photoemission from seven groups on silicon. Between channels, a change in the insulator's conduction edge over the channel's valence edge was 0.68 eV off (root mean square), where 0.5 was allowed and predicting no change gives 0.70. A change of insulator was 0.69 eV off for electrons, against 0.64, and 0.87 for holes, against 0.92. Without silica, both were about twice as far off as predicting no change. Against internal photoemission, the conduction edges of insulators other than silica lay 0.5 eV too low on silicon, on average, and 0.5 eV too high on germanium. Barriers for holes were 0.7 eV too high on average, and Al₂O₃'s and HfO₂'s on silicon 0.9 to 2.3 eV too high. Nine of the alloy channels weren't compared, SiGe among them. The channel's gap, which the barrier for electrons subtracts, is unchecked, as are the density, the permittivity and the bonds.", "properties": {}}, "caveats": ["By our own rule, a cell is partly crystallised if its cations' strongest Bragg peak is over half a perfect crystal's. Glassy ones have 0.15 to 0.4 of it, and some lie between.", "The hybrid's gaps of these glasses can miss those of real films by about 2 eV either way. Silica's is 9.9 eV against a measured 8.9 (Afanas'ev and Stesmans, 2000)."], "quench_ps": 14.4, "partly_crystallised": false, "density_g_cm3": 5.237, "optical_permittivity_zz": 3.574, "gap_ev": {"r2scan": 4.332, "hse06": 5.407, "dielectric_dependent_pbe0": 6.411, "dielectric_dependent_pbe0_with_vibrations": 6.252}, "cations": {"La": {"anions_around": 6.962, "median_bond_angstrom": 2.51}, "Si": {"anions_around": 4.0, "median_bond_angstrom": 1.63}}, "largest_force_left_ev_angstrom": 0.051, "structure_from_learned_potential": {"lattice_angstrom": [[11.562, 0.0, 0.0], [0.0, 11.562, 0.0], [0.0, 0.0, 11.562]], "sites_fractional": [["O", 0.0943, 0.0696, 0.1426], ["La", 0.1999, 0.9412, 0.2775], ["La", 0.8663, 0.3688, 0.0975], ["O", 0.4988, 0.0478, 0.6341], ["La", 0.6877, 0.2035, 0.3026], ["La", 0.5038, 0.4972, 0.8718], ["O", 0.1146, 0.8435, 0.7044], ["O", 0.1126, 0.4, 0.7613], ["Si", 0.0591, 0.8299, 0.8339], ["O", 0.2887, 0.3324, 0.3498], ["O", 0.6326, 0.2057, 0.5047], ["O", 0.4586, 0.6777, 0.9106], ["O", 0.3008, 0.0188, 0.4515], ["O", 0.7649, 0.1746, 0.1076], ["Si", 0.0925, 0.2052, 0.1005], ["La", 0.8687, 0.9044, 0.4163], ["O", 0.1125, 0.7132, 0.8919], ["O", 0.5455, 0.5328, 0.6707], ["O", 0.3295, 0.0658, 0.1757], ["La", 0.3361, 0.3695, 0.1415], ["O", 0.2632, 0.6584, 0.3591], ["La", 0.4, 0.5178, 0.5366], ["O", 0.8879, 0.4678, 0.4736], ["O", 0.919, 0.5555, 0.0353], ["O", 0.1347, 0.7445, 0.192], ["O", 0.3737, 0.3226, 0.6312], ["O", 0.3099, 0.4817, 0.9665], ["O", 0.6842, 0.2856, 0.7737], ["O", 0.0803, 0.8913, 0.439], ["La", 0.3381, 0.7669, 0.7731], ["O", 0.7268, 0.871, 0.735], ["La", 0.8917, 0.0272, 0.0657], ["O", 0.4143, 0.6102, 0.187], ["La", 0.5394, 0.8261, 0.022], ["O", 0.6843, 0.402, 0.9674], ["O", 0.5202, 0.0597, 0.3196], ["O", 0.7556, 0.5102, 0.7715], ["Si", 0.4415, 0.0134, 0.758], ["La", 0.6963, 0.3923, 0.5713], ["O", 0.9368, 0.0348, 0.5897], ["Si", 0.1514, 0.6279, 0.267], ["La", 0.0983, 0.3779, 0.3872], ["La", 0.6426, 0.7155, 0.6339], ["O", 0.0513, 0.5935, 0.3553], ["La", 0.4199, 0.223, 0.4692], ["Si", 0.3894, 0.6942, 0.2958], ["O", 0.5015, 0.226, 0.1776], ["La", 0.9779, 0.1994, 0.7904], ["O", 0.535, 0.023, 0.0877], ["O", 0.8415, 0.0332, 0.8436], ["La", 0.6201, 0.5484, 0.2799], ["Si", 0.1643, 0.5039, 0.6826], ["O", 0.8738, 0.9015, 0.2204], ["O", 0.7617, 0.8665, 0.9732], ["O", 0.0623, 0.2012, 0.4993], ["O", 0.1633, 0.1489, 0.782], ["La", 0.9519, 0.5625, 0.8434], ["La", 0.7034, 0.0695, 0.636], ["O", 0.8582, 0.2395, 0.6061], ["Si", 0.8394, 0.594, 0.4396], ["O", 0.4539, 0.3209, 0.9601], ["O", 0.5339, 0.409, 0.4299], ["Si", 0.8089, 0.8948, 0.8428], ["O", 0.1867, 0.5197, 0.1879], ["La", 0.2566, 0.6561, 0.0287], ["O", 0.6773, 0.9065, 0.5025], ["La", 0.8457, 0.7194, 0.1269], ["La", 0.2958, 0.3004, 0.8171], ["O", 0.0683, 0.9419, 0.9166], ["La", 0.0949, 0.707, 0.5224], ["La", 0.1607, 0.0232, 0.5979], ["La", 0.5919, 0.1936, 0.9733], ["O", 0.3214, 0.8511, 0.985], ["O", 0.4254, 0.1219, 0.8466], ["O", 0.9181, 0.8008, 0.8249], ["O", 0.9912, 0.2035, 0.0009], ["La", 0.2504, 0.0287, 0.9616], ["O", 0.8594, 0.1245, 0.3996], ["O", 0.8933, 0.709, 0.5056], ["Si", 0.4654, 0.0878, 0.1923], ["O", 0.3815, 0.831, 0.2684], ["O", 0.2892, 0.5542, 0.7269], ["O", 0.0649, 0.6037, 0.6871], ["O", 0.8844, 0.3622, 0.8737], ["La", 0.4762, 0.9046, 0.4557], ["O", 0.4493, 0.7638, 0.6095], ["O", 0.4872, 0.6753, 0.3936], ["O", 0.7033, 0.5887, 0.4864], ["O", 0.8167, 0.6284, 0.3043], ["Si", 0.9302, 0.1579, 0.5166], ["O", 0.2131, 0.2392, 0.0367], ["O", 0.3107, 0.9653, 0.734], ["Si", 0.7493, 0.3886, 0.8433], ["O", 0.0481, 0.2953, 0.1977], ["O", 0.7335, 0.3851, 0.245], ["O", 0.5071, 0.909, 0.8246], ["O", 0.6547, 0.688, 0.1263], ["O", 0.1824, 0.4882, 0.5438]]}, "structure_after_r2scan": {"lattice_angstrom": [[11.813, -0.075, -0.147], [-0.075, 11.414, -0.093], [-0.147, -0.093, 11.517]], "sites_fractional": [["O", 0.0871, 0.0744, 0.1591], ["La", 0.1912, 0.9443, 0.2873], ["La", 0.8609, 0.3646, 0.1062], ["O", 0.489, 0.0675, 0.6209], ["La", 0.6886, 0.1804, 0.3019], ["La", 0.5447, 0.5445, 0.9226], ["O", 0.1351, 0.8366, 0.7097], ["O", 0.1017, 0.3993, 0.7644], ["Si", 0.0773, 0.8207, 0.8365], ["O", 0.2731, 0.3253, 0.3487], ["O", 0.6344, 0.2045, 0.4972], ["O", 0.5414, 0.7287, 0.8288], ["O", 0.2965, 0.016, 0.4549], ["O", 0.7634, 0.1678, 0.1026], ["Si", 0.0903, 0.2074, 0.1073], ["La", 0.8578, 0.8991, 0.4242], ["O", 0.1251, 0.703, 0.8973], ["O", 0.5398, 0.5176, 0.6712], ["O", 0.3238, 0.0503, 0.1685], ["La", 0.3264, 0.3742, 0.1639], ["O", 0.2596, 0.6316, 0.3579], ["La", 0.389, 0.511, 0.5405], ["O", 0.8829, 0.4558, 0.4687], ["O", 0.9066, 0.5565, 0.0391], ["O", 0.1229, 0.7465, 0.2152], ["O", 0.3611, 0.3158, 0.6189], ["O", 0.3646, 0.6004, 0.9338], ["O", 0.6812, 0.2779, 0.7787], ["O", 0.0777, 0.8902, 0.4493], ["La", 0.3416, 0.7453, 0.7756], ["O", 0.7437, 0.8607, 0.7325], ["La", 0.8927, 0.0263, 0.07], ["O", 0.4135, 0.582, 0.1991], ["La", 0.5682, 0.8565, 0.9814], ["O", 0.6908, 0.3944, 0.9739], ["O", 0.5108, 0.0489, 0.3147], ["O", 0.7544, 0.508, 0.7808], ["Si", 0.4518, 0.0466, 0.7539], ["La", 0.6867, 0.3856, 0.5779], ["O", 0.9173, 0.021, 0.5909], ["Si", 0.1446, 0.6145, 0.261], ["La", 0.0797, 0.358, 0.3999], ["La", 0.6274, 0.7039, 0.6474], ["O", 0.0491, 0.5654, 0.3428], ["La", 0.4204, 0.2147, 0.461], ["Si", 0.3828, 0.676, 0.3012], ["O", 0.4806, 0.2279, 0.187], ["La", 0.9879, 0.2027, 0.7937], ["O", 0.5285, 0.0358, 0.0815], ["O", 0.8664, 0.0271, 0.8434], ["La", 0.6068, 0.5264, 0.2911], ["Si", 0.1468, 0.5006, 0.6784], ["O", 0.8492, 0.8987, 0.2236], ["O", 0.7859, 0.8599, 0.9671], ["O", 0.0551, 0.1907, 0.5299], ["O", 0.1725, 0.15, 0.7838], ["La", 0.9559, 0.559, 0.8522], ["La", 0.698, 0.0637, 0.6535], ["O", 0.8519, 0.2317, 0.6184], ["Si", 0.831, 0.5806, 0.4342], ["O", 0.4423, 0.3617, 0.9701], ["O", 0.5199, 0.4062, 0.4267], ["Si", 0.8319, 0.8883, 0.8362], ["O", 0.1846, 0.5306, 0.1572], ["La", 0.2651, 0.7043, 0.0535], ["O", 0.6679, 0.9108, 0.5027], ["La", 0.8216, 0.7121, 0.1267], ["La", 0.3053, 0.3276, 0.8062], ["O", 0.0964, 0.9315, 0.9244], ["La", 0.0872, 0.6987, 0.5119], ["La", 0.17, 0.0183, 0.6081], ["La", 0.5749, 0.2126, 0.9746], ["O", 0.3614, 0.8581, 0.9651], ["O", 0.4137, 0.1565, 0.8384], ["O", 0.9389, 0.7959, 0.8204], ["O", 0.9914, 0.2028, 0.005], ["La", 0.2629, 0.0399, 0.9513], ["O", 0.8662, 0.1301, 0.3993], ["O", 0.8937, 0.7, 0.4878], ["Si", 0.4549, 0.085, 0.1894], ["O", 0.3615, 0.8096, 0.2626], ["O", 0.2739, 0.5417, 0.72], ["O", 0.0534, 0.6033, 0.6832], ["O", 0.8829, 0.3579, 0.8783], ["La", 0.4728, 0.8967, 0.4575], ["O", 0.4357, 0.7559, 0.6043], ["O", 0.4842, 0.6716, 0.3968], ["O", 0.7019, 0.5783, 0.4878], ["O", 0.7999, 0.6076, 0.297], ["Si", 0.9222, 0.1493, 0.5289], ["O", 0.2096, 0.2418, 0.0477], ["O", 0.3396, 0.9628, 0.7488], ["Si", 0.7505, 0.3827, 0.8473], ["O", 0.0442, 0.3028, 0.2007], ["O", 0.7182, 0.3666, 0.2466], ["O", 0.5692, 0.01, 0.8234], ["O", 0.6336, 0.6742, 0.0765], ["O", 0.1647, 0.4798, 0.5408]]}, "run_times": ["r²SCAN and HSE06 on the channel's crystal in our DFT code (8 atoms): 26 s on 16 vCPUs (Intel Xeon).", "melt, quench and vibrations of the glass with PET-MAD, 6 runs (98 atoms): 1,743 to 2,119 s each on 4 vCPUs (AMD EPYC).", "r²SCAN relaxation of the glass in our DFT code, 6 runs (98 atoms): 202 to 848 s each on 16 vCPUs (AMD EPYC, Intel Xeon).", "levels of the glass in our DFT code, once with HSE06 and twice with dielectric-dependent PBE0, 6 runs (98 atoms): 207 to 514 s each on 16 vCPUs (AMD EPYC).", "melt and quench of the insulator on the channel with PET-MAD, 10 runs (210 atoms): 507 to 1,157 s each on 16 vCPUs (AMD EPYC, Intel Xeon).", "r²SCAN relaxation of the stack in our DFT code, 10 runs (210 atoms): 143 to 371 s each on 16 vCPUs (AMD EPYC, Intel Xeon)."]}